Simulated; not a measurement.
{"material": "amorphous Ga₀.₉Ti₀.₁O₁.₅₅ on 4H-SiC", "family": "amorphous insulators on GaN and silicon carbide", "design": {"channel": "4H-SiC", "host": "Ga", "guest": "Ti", "share": 0.1, "nitrogen": 0}, "what": "one cell of amorphous Ga₀.₉Ti₀.₁O₁.₅₅", "formula": "Ga42Ti5O73", "method": "Quenched from the melt with the learned potential PET-MAD, which also gave the vibrations, and relaxed with its cell in r²SCAN (our DFT code). The gap with vibrations is from one snapshot, so its difference from the gap at rest is noisy. A gap is at Γ. It passes over one filled level for every 20 anions, and up to as many empty ones that are spread over fewer than ten atoms. The optical permittivity is from r²SCAN in VASP.", "check_against_measurements": {"summary": "Barriers for holes were compared with 18 photoemission values from three groups, mostly of simple oxides on GaN. A change of insulator within one group's values was 0.63 eV off, against 1.03 eV for predicting no change, but among the metal oxides alone it was hardly better than predicting no change. Barriers for electrons failed the same check (1.6 eV off, no better than no change), and oxynitrides, the interface's own dipole and the other properties are unchecked.", "properties": {"barrier for holes": {"bar": "missed, with an error in a change of 0.63 eV, where 0.5 was allowed and predicting no change gives 1.03", "least_change_taken_as_resolved": "0.65 eV"}}, "failed": {"barrier for electrons": "an error in a change of 1.63 eV, against a bar of 0.50 and 1.60 for predicting no change"}}, "known_limit": "Against 12 measured cases on GaN and SiC, ten of this method's conduction edges were within about 0.8 eV, as often high as low. MgO's was about 3 eV too low, and that of an oxide of Al and Ti 1.5 eV too high. So a change in the barrier for electrons between insulators was no better than predicting none.", "caveats": ["By our own rule, a cell is partly crystallised if its cations' strongest Bragg peak is over half a perfect crystal's. Glassy ones have 0.15 to 0.4 of it, and some lie between.", "The hybrid's gaps of these glasses can miss those of real films by about 2 eV either way. Silica's is 9.9 eV against a measured 8.9 (Afanas'ev and Stesmans, 2000), and MgO's barriers on GaN are 2.3 eV for holes and 0.1 for electrons, against a measured 1.2 and 2.8 (Supardan and colleagues, 2019)."], "quench_ps": 14.4, "partly_crystallised": false, "density_g_cm3": 5.035, "optical_permittivity_zz": 3.636, "gap_ev": {"r2scan": 2.979, "hse06": 4.128, "dielectric_dependent_pbe0": 5.118, "dielectric_dependent_pbe0_with_vibrations": 4.84}, "cations": {"Ga": {"anions_around": 4.548, "median_bond_angstrom": 1.892}, "Ti": {"anions_around": 5.4, "median_bond_angstrom": 1.944}}, "largest_force_left_ev_angstrom": 0.028, "structure_from_learned_potential": {"lattice_angstrom": [[11.262, 0.0, 0.0], [0.0, 11.262, 0.0], [0.0, 0.0, 11.262]], "sites_fractional": [["Ga", 0.1433, 0.4448, 0.7999], ["O", 0.3084, 0.7936, 0.668], ["Ga", 0.8758, 0.7548, 0.0115], ["O", 0.2316, 0.7841, 0.2781], ["O", 0.5405, 0.3387, 0.3401], ["O", 0.1147, 0.9341, 0.1629], ["O", 0.2963, 0.1815, 0.5337], ["Ga", 0.9198, 0.1027, 0.6083], ["O", 0.4213, 0.769, 0.8483], ["Ga", 0.3349, 0.9084, 0.8037], ["O", 0.3961, 0.2256, 0.7381], ["Ti", 0.7431, 0.0244, 0.823], ["O", 0.7088, 0.1038, 0.9515], ["O", 0.4568, 0.5356, 0.6738], ["Ga", 0.1654, 0.2837, 0.5434], ["O", 0.52, 0.2231, 0.0557], ["O", 0.6621, 0.3768, 0.5783], ["O", 0.8965, 0.9482, 0.5857], ["O", 0.6069, 0.3121, 0.8333], ["O", 0.2471, 0.5735, 0.7631], ["O", 0.5258, 0.1413, 0.5035], ["O", 0.811, 0.8629, 0.1275], ["O", 0.8375, 0.2394, 0.5863], ["O", 0.2499, 0.6415, 0.5036], ["O", 0.8537, 0.7226, 0.8447], ["Ga", 0.9517, 0.936, 0.1603], ["Ga", 0.2681, 0.4513, 0.3225], ["O", 0.6738, 0.8735, 0.8336], ["Ga", 0.5864, 0.4975, 0.3152], ["Ga", 0.4615, 0.8212, 0.607], ["Ga", 0.391, 0.5717, 0.119], ["Ti", 0.6287, 0.5686, 0.0117], ["Ga", 0.6578, 0.8706, 0.1876], ["O", 0.1968, 0.0393, 0.3696], ["O", 0.3819, 0.5788, 0.2905], ["O", 0.1492, 0.4436, 0.9814], ["Ga", 0.4774, 0.3108, 0.1899], ["Ga", 0.6748, 0.2676, 0.9799], ["O", 0.4524, 0.9645, 0.679], ["O", 0.7471, 0.452, 0.3159], ["O", 0.434, 0.4803, 0.9278], ["Ga", 0.4459, 0.327, 0.8625], ["Ga", 0.9839, 0.2029, 0.8558], ["O", 0.6393, 0.0331, 0.2427], ["Ga", 0.1269, 0.8953, 0.3361], ["O", 0.0845, 0.8021, 0.7571], ["O", 0.7525, 0.183, 0.3815], ["O", 0.8491, 0.3115, 0.8169], ["Ga", 0.9847, 0.6695, 0.7688], ["O", 0.1085, 0.0942, 0.9106], ["Ga", 0.0195, 0.4252, 0.3488], ["O", 0.9108, 0.0925, 0.1785], ["O", 0.9592, 0.2776, 0.9996], ["O", 0.1183, 0.2781, 0.7876], ["Ga", 0.8551, 0.8736, 0.4528], ["Ga", 0.5524, 0.7929, 0.9399], ["Ga", 0.8143, 0.4146, 0.1712], ["Ga", 0.2312, 0.3264, 0.0533], ["Ga", 0.8725, 0.5957, 0.5369], ["Ga", 0.2421, 0.1637, 0.8168], ["O", 0.0106, 0.6537, 0.6056], ["O", 0.7604, 0.5821, 0.6613], ["Ga", 0.1844, 0.7958, 0.0959], ["Ga", 0.4986, 0.1175, 0.6675], ["Ga", 0.2598, 0.1054, 0.2369], ["O", 0.8053, 0.7172, 0.4534], ["O", 0.9353, 0.3235, 0.254], ["O", 0.5028, 0.6756, 0.0566], ["O", 0.5658, 0.9095, 0.054], ["O", 0.5825, 0.5867, 0.4497], ["O", 0.9032, 0.075, 0.7802], ["O", 0.3305, 0.4036, 0.1628], ["O", 0.2476, 0.6427, 0.0746], ["O", 0.9136, 0.4498, 0.472], ["O", 0.9942, 0.5167, 0.8262], ["O", 0.5509, 0.4761, 0.1507], ["O", 0.2213, 0.0189, 0.7261], ["O", 0.9614, 0.8911, 0.3297], ["O", 0.148, 0.8799, 0.5143], ["Ga", 0.0022, 0.2218, 0.144], ["O", 0.0716, 0.1471, 0.5665], ["Ti", 0.083, 0.9357, 0.8737], ["Ga", 0.8956, 0.4275, 0.9328], ["Ga", 0.0912, 0.559, 0.0934], ["O", 0.6162, 0.7447, 0.2717], ["O", 0.7457, 0.6581, 0.0543], ["Ti", 0.1643, 0.7517, 0.6099], ["Ga", 0.7765, 0.3356, 0.454], ["O", 0.6917, 0.9175, 0.447], ["O", 0.3164, 0.2514, 0.9405], ["O", 0.3565, 0.4125, 0.4646], ["O", 0.4538, 0.8049, 0.4459], ["O", 0.1745, 0.4197, 0.6281], ["O", 0.9296, 0.4977, 0.0834], ["O", 0.6623, 0.1173, 0.7127], ["O", 0.4145, 0.0252, 0.8981], ["O", 0.1204, 0.5198, 0.2577], ["Ga", 0.4012, 0.6044, 0.8217], ["Ga", 0.7622, 0.1419, 0.2228], ["O", 0.378, 0.2062, 0.2846], ["O", 0.6051, 0.7448, 0.6212], ["Ga", 0.7112, 0.7207, 0.7528], ["O", 0.1627, 0.2118, 0.1508], ["Ga", 0.6072, 0.5338, 0.6023], ["O", 0.9588, 0.9072, 0.9679], ["Ga", 0.727, 0.2864, 0.7072], ["Ga", 0.6375, 0.0652, 0.4133], ["Ga", 0.3395, 0.7123, 0.3755], ["Ga", 0.4198, 0.2564, 0.4376], ["O", 0.2148, 0.8733, 0.9427], ["O", 0.7332, 0.4321, 0.9926], ["O", 0.3541, 0.0214, 0.1347], ["O", 0.7361, 0.2709, 0.1345], ["O", 0.6103, 0.641, 0.8585], ["Ga", 0.6302, 0.7509, 0.4332], ["Ti", 0.4729, 0.0511, 0.0403], ["O", 0.1509, 0.3392, 0.3893], ["Ga", 0.3084, 0.5109, 0.5948], ["Ga", 0.2011, 0.0418, 0.5469], ["O", 0.0301, 0.7124, 0.068]]}, "structure_after_r2scan": {"lattice_angstrom": [[11.227, -0.005, 0.242], [-0.005, 11.169, 0.119], [0.242, 0.119, 11.411]], "sites_fractional": [["Ga", 0.1514, 0.4438, 0.8056], ["O", 0.308, 0.7942, 0.6705], ["Ga", 0.8612, 0.7611, 0.995], ["O", 0.2462, 0.7923, 0.2926], ["O", 0.5471, 0.3392, 0.3431], ["O", 0.1009, 0.9178, 0.1607], ["O", 0.298, 0.1826, 0.5329], ["Ga", 0.9234, 0.0989, 0.6065], ["O", 0.4122, 0.7701, 0.8582], ["Ga", 0.3227, 0.9026, 0.8037], ["O", 0.4055, 0.2202, 0.7385], ["Ti", 0.7662, 0.0094, 0.8356], ["O", 0.7296, 0.1022, 0.9527], ["O", 0.4634, 0.5286, 0.6734], ["Ga", 0.17, 0.2905, 0.5471], ["O", 0.5255, 0.2159, 0.0649], ["O", 0.6629, 0.3667, 0.5796], ["O", 0.8959, 0.9411, 0.5983], ["O", 0.613, 0.2943, 0.8326], ["O", 0.2621, 0.565, 0.7692], ["O", 0.5313, 0.1386, 0.5093], ["O", 0.8105, 0.8627, 0.126], ["O", 0.8372, 0.2311, 0.5796], ["O", 0.256, 0.6425, 0.5118], ["O", 0.8434, 0.7025, 0.8361], ["Ga", 0.9399, 0.9279, 0.1881], ["Ga", 0.2709, 0.4534, 0.3282], ["O", 0.6736, 0.8679, 0.8438], ["Ga", 0.5946, 0.4994, 0.317], ["Ga", 0.4654, 0.8245, 0.6134], ["Ga", 0.3692, 0.5954, 0.1339], ["Ti", 0.6197, 0.5604, 0.0096], ["Ga", 0.6504, 0.8749, 0.1824], ["O", 0.1832, 0.0505, 0.367], ["O", 0.3797, 0.5854, 0.2973], ["O", 0.1519, 0.4484, 0.9852], ["Ga", 0.4874, 0.3179, 0.1923], ["Ga", 0.6771, 0.2625, 0.9798], ["O", 0.4543, 0.9637, 0.6907], ["O", 0.7544, 0.4516, 0.3211], ["O", 0.4455, 0.4718, 0.9262], ["Ga", 0.4527, 0.3254, 0.8542], ["Ga", 0.9923, 0.2096, 0.8505], ["O", 0.6426, 0.032, 0.2474], ["Ga", 0.1346, 0.8982, 0.334], ["O", 0.0779, 0.7987, 0.7475], ["O", 0.7554, 0.1825, 0.3767], ["O", 0.861, 0.3144, 0.8043], ["Ga", 0.9806, 0.6634, 0.7605], ["O", 0.1017, 0.0891, 0.918], ["Ga", 0.0202, 0.4188, 0.3439], ["O", 0.9117, 0.0896, 0.1737], ["O", 0.956, 0.2793, 0.9938], ["O", 0.1394, 0.2761, 0.7979], ["Ga", 0.8558, 0.8684, 0.4688], ["Ga", 0.545, 0.7937, 0.9438], ["Ga", 0.8196, 0.411, 0.1783], ["Ga", 0.2459, 0.3405, 0.0542], ["Ga", 0.8756, 0.5894, 0.5346], ["Ga", 0.2553, 0.1526, 0.8314], ["O", 0.0096, 0.6532, 0.599], ["O", 0.7581, 0.5746, 0.6572], ["Ga", 0.1582, 0.8007, 0.0635], ["Ga", 0.5172, 0.1123, 0.6752], ["Ga", 0.2578, 0.1273, 0.2463], ["O", 0.8077, 0.7124, 0.4517], ["O", 0.9415, 0.3179, 0.2484], ["O", 0.4915, 0.6721, 0.0586], ["O", 0.5521, 0.9167, 0.0548], ["O", 0.5848, 0.5859, 0.4501], ["O", 0.925, 0.0795, 0.7727], ["O", 0.3377, 0.4187, 0.1636], ["O", 0.2305, 0.655, 0.0783], ["O", 0.9158, 0.4432, 0.4704], ["O", 0.0017, 0.5154, 0.8285], ["O", 0.5696, 0.4733, 0.1565], ["O", 0.211, 0.0201, 0.7265], ["O", 0.9647, 0.8942, 0.3458], ["O", 0.1548, 0.8864, 0.5152], ["Ga", 0.0065, 0.2192, 0.1317], ["O", 0.0731, 0.1537, 0.5669], ["Ti", 0.0608, 0.9489, 0.8471], ["Ga", 0.8901, 0.4281, 0.9262], ["Ga", 0.0781, 0.5602, 0.0902], ["O", 0.6154, 0.7475, 0.2727], ["O", 0.7257, 0.669, 0.0396], ["Ti", 0.1654, 0.7551, 0.6078], ["Ga", 0.7779, 0.3299, 0.4548], ["O", 0.6967, 0.9157, 0.4516], ["O", 0.3278, 0.2503, 0.9484], ["O", 0.3571, 0.413, 0.4698], ["O", 0.4627, 0.8091, 0.4544], ["O", 0.1709, 0.4252, 0.6312], ["O", 0.9174, 0.4995, 0.0774], ["O", 0.679, 0.1023, 0.7207], ["O", 0.3812, 0.0292, 0.9015], ["O", 0.1148, 0.5199, 0.2502], ["Ga", 0.4164, 0.6013, 0.8226], ["Ga", 0.7633, 0.1444, 0.2199], ["O", 0.3779, 0.2216, 0.2903], ["O", 0.6079, 0.7469, 0.6236], ["Ga", 0.7046, 0.714, 0.7512], ["O", 0.1662, 0.2241, 0.1493], ["Ga", 0.6116, 0.5245, 0.5983], ["O", 0.9143, 0.9098, 0.9149], ["Ga", 0.7353, 0.2765, 0.708], ["Ga", 0.642, 0.0631, 0.4149], ["Ga", 0.3472, 0.7204, 0.387], ["Ga", 0.4272, 0.2582, 0.4433], ["O", 0.1892, 0.8739, 0.9203], ["O", 0.7256, 0.4325, 0.9709], ["O", 0.3435, 0.0319, 0.1438], ["O", 0.7371, 0.2762, 0.1318], ["O", 0.5941, 0.6383, 0.855], ["Ga", 0.6332, 0.7515, 0.4323], ["Ti", 0.4535, 0.057, 0.0372], ["O", 0.1545, 0.3434, 0.3916], ["Ga", 0.3129, 0.5109, 0.602], ["Ga", 0.2001, 0.0465, 0.5484], ["O", 0.0132, 0.7131, 0.044]]}, "run_times": ["r²SCAN and HSE06 on the channel's crystal in our DFT code (8 atoms): 8 s on 16 vCPUs (Intel Xeon).", "melt, quench and vibrations of the glass with PET-MAD, 6 runs (120 atoms): 1,070 to 3,274 s each on 4 vCPUs (AMD EPYC, Intel Xeon).", "r²SCAN relaxation of the glass in our DFT code, 6 runs (120 atoms): 166 to 704 s each on 16 vCPUs (AMD EPYC, Intel Xeon).", "levels of the glass in our DFT code, once with HSE06 and twice with dielectric-dependent PBE0, 6 runs (120 atoms): 421 to 1,448 s each on 16 vCPUs (AMD EPYC, Intel Xeon).", "melt and quench of the insulator on the channel with PET-MAD, 10 runs (292 atoms): 867 to 2,093 s each on 16 vCPUs (AMD EPYC, Intel Xeon).", "r²SCAN relaxation of the stack in our DFT code, 10 runs (388 atoms): 233 to 790 s each on 16 vCPUs (Intel Xeon)."]}